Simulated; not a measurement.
{"formula": "RhGa3", "space_group": "P4_2/mnm", "property": "phonon spectrum", "method": {"name": "harmonic phonons by finite displacements in r²SCAN", "program": "Our DFT code for the forces and phonopy 4.13 for the interpolation, with our own scripts for the force constants and sums", "known_error": "In our tests of r²SCAN, 11 of 136 crystals with a measured structure had an imaginary mode, and in 7 crystals whose lowest mode was at 20i to 73i cm⁻¹, VASP's lay within 9 cm⁻¹ of it."}, "notes": ["The force constants are from frozen waves at 6 distinct wavevectors, on a superlattice that is at least 12 Å across. The softest waves were calculated again with more k-points.", "The electrons are smeared by 0.15 eV, which weakens any anomaly that comes from the Fermi surface.", "The zone's boundary is listed only where a wave doubles the cell.", "In a metal an imaginary mode can depend on the functional: in our test on a compound without moments, one of about 70i cm⁻¹ in r²SCAN was a real 75 in PBEsol.", "The k-points can move a metal's low modes far: in our tests a denser mesh raised one by half in one metal, and made a large imaginary one real in another.", "The dispersion's lines are in the reciprocal axes of the conventional cell, and run from Γ up to the wave that doubles the primitive cell. A point with * is interpolated, which is least sure for the lowest branches, and can make a real mode imaginary. A mode with * that lies below the lowest calculated one may be the interpolation's own error.", "A negative frequency is an imaginary one."], "caution": "Some of these results are doubtful; see the notes after them.", "structure": {"cell": {"a": 6.482, "c": 6.58}, "sites": [["Rh", "4f", 0.1597, 0.1597, 0], ["Ga", "4c", 0, 0.5, 0], ["Ga", "8j", 0.357, 0.357, 0.2489]], "relaxed_in": "r²SCAN", "starting_structure": "a calculated one from the Materials Project"}, "values": {"has_imaginary_modes": true, "most_imaginary_frequency_cm-1": -31, "most_imaginary_at": "X", "highest_frequency_cm-1": 308, "optical_frequencies_at_gamma_cm-1": [-24, -24, 16, 19, 19, 29, 49, 57, 64, 64, 75, 78, 81, 81, 84, 95, 96, 96, 100, 101, 110, 122, 122, 140, 144, 144, 154, 166, 166, 174, 188, 203, 217, 228, 228, 241, 241, 252, 277, 277, 278, 289, 298, 298, 301], "frequencies_at_zone_boundary_cm-1": {"X": [-31, -31, 21, 21, 39, 39, 42, 42, 60, 60, 67, 67, 75, 75, 80, 80, 92, 92, 96, 96, 109, 109, 113, 113, 134, 134, 140, 140, 154, 154, 168, 168, 172, 172, 193, 193, 233, 233, 254, 254, 272, 272, 276, 276, 289, 289, 302, 302], "M": [-26, -26, 39, 39, 46, 46, 50, 50, 54, 54, 57, 57, 64, 64, 100, 100, 101, 101, 106, 106, 106, 106, 124, 124, 127, 127, 131, 131, 153, 153, 156, 156, 179, 179, 196, 196, 241, 241, 248, 248, 262, 262, 272, 272, 292, 292, 308, 308], "A": [-19, -19, 25, 25, 34, 34, 53, 53, 56, 56, 61, 61, 80, 80, 96, 96, 97, 97, 105, 105, 105, 105, 114, 114, 124, 124, 132, 132, 145, 145, 170, 170, 196, 196, 199, 199, 241, 241, 252, 252, 253, 253, 273, 273, 292, 292, 306, 306], "R": [-18, -18, 13, 13, 31, 31, 54, 54, 67, 67, 74, 74, 84, 84, 85, 85, 92, 92, 110, 110, 112, 112, 113, 113, 120, 120, 151, 151, 157, 157, 161, 161, 181, 181, 194, 194, 235, 235, 248, 248, 277, 277, 279, 279, 292, 292, 295, 295], "Z": [20, 20, 24, 24, 46, 46, 51, 51, 53, 53, 61, 61, 84, 84, 85, 85, 98, 98, 98, 98, 102, 102, 102, 102, 122, 122, 148, 148, 162, 162, 164, 164, 180, 180, 197, 197, 227, 227, 241, 241, 280, 280, 282, 282, 289, 289, 296, 296]}, "dispersion_cm-1": {"(ζ, 0, 0)": {"ζ = 0": [-24, -24, 0, 0, 0, 16, 19, 19, 29, 49, 57, 63, 63, 75, 78, 81, 81, 84, 95, 96, 96, 100, 101, 110, 122, 122, 140, 144, 144, 154, 166, 166, 174, 188, 203, 217, 228, 228, 241, 241, 252, 277, 277, 278, 289, 298, 298, 301], "ζ = 1/4*": [-32, -28, 16, 27, 31, 31, 40, 43, 52, 57, 59, 62, 64, 77, 78, 81, 81, 86, 95, 97, 102, 105, 110, 113, 117, 131, 137, 137, 152, 162, 164, 167, 176, 181, 189, 209, 233, 238, 241, 242, 263, 275, 277, 284, 285, 293, 297, 304], "ζ = 7/24*": [-33, -28, 15, 28, 33, 33, 42, 47, 50, 57, 65, 65, 65, 77, 78, 79, 81, 87, 97, 98, 104, 108, 110, 114, 117, 134, 135, 137, 154, 163, 163, 166, 176, 182, 186, 207, 232, 238, 244, 245, 265, 275, 277, 284, 285, 292, 297, 304], "ζ = 1/2": [-31, -31, 21, 21, 39, 39, 42, 42, 60, 60, 67, 67, 75, 75, 80, 80, 92, 92, 96, 96, 109, 109, 113, 113, 134, 134, 140, 140, 154, 154, 168, 168, 172, 172, 193, 193, 233, 233, 254, 254, 272, 272, 276, 276, 289, 289, 302, 302]}, "(ζ, ζ, 0)": {"ζ = 0": [-24, -24, 0, 0, 0, 16, 19, 19, 29, 49, 57, 63, 63, 75, 78, 81, 81, 84, 95, 96, 96, 100, 101, 110, 122, 122, 140, 144, 144, 154, 166, 166, 174, 188, 203, 217, 228, 228, 241, 241, 252, 277, 277, 278, 289, 298, 298, 301], "ζ = 5/24*": [-32, -27, 11, 30, 31, 42, 45, 46, 49, 56, 59, 60, 65, 79, 79, 82, 86, 90, 98, 98, 100, 101, 112, 118, 126, 127, 136, 138, 149, 160, 165, 168, 173, 175, 199, 206, 232, 237, 241, 246, 263, 274, 276, 282, 284, 296, 297, 305], "ζ = 1/4*": [-32, -27, 11, 33, 34, 47, 47, 48, 49, 56, 58, 59, 67, 78, 84, 85, 88, 92, 100, 100, 101, 101, 113, 121, 127, 132, 134, 137, 150, 154, 164, 169, 173, 175, 199, 202, 232, 239, 241, 250, 266, 271, 274, 282, 284, 295, 299, 306], "ζ = 1/2": [-26, -26, 39, 39, 46, 46, 50, 50, 54, 54, 57, 57, 64, 64, 100, 100, 101, 101, 106, 106, 106, 106, 124, 124, 127, 127, 131, 131, 153, 153, 156, 156, 179, 179, 196, 196, 241, 241, 248, 248, 262, 262, 272, 272, 292, 292, 308, 308]}, "(0, 0, ζ)": {"ζ = 0": [-24, -24, 0, 0, 0, 16, 19, 19, 29, 49, 57, 63, 63, 75, 78, 81, 81, 84, 95, 96, 96, 100, 101, 110, 122, 122, 140, 144, 144, 154, 166, 166, 174, 188, 203, 217, 228, 228, 241, 241, 252, 277, 277, 278, 289, 298, 298, 301], "ζ = 1/4*": [-13, -13, 23, 23, 33, 36, 36, 38, 39, 57, 63, 63, 72, 81, 81, 84, 89, 96, 98, 98, 100, 101, 103, 111, 111, 113, 134, 155, 155, 162, 164, 164, 171, 191, 201, 204, 227, 227, 241, 241, 264, 278, 278, 282, 289, 297, 297, 297], "ζ = 1/2": [20, 20, 24, 24, 46, 46, 51, 51, 53, 53, 61, 61, 84, 84, 85, 85, 98, 98, 98, 98, 102, 102, 102, 102, 122, 122, 148, 148, 162, 162, 164, 164, 180, 180, 197, 197, 227, 227, 241, 241, 280, 280, 282, 282, 289, 289, 296, 296]}}, "density_of_states": {"bin_width_cm-1": 20, "percent_of_modes": [2, 6, 8, 8, 11, 11, 6, 6, 6, 5, 1, 4, 4, 7, 7, 2], "percent_imaginary": 3.9}, "mean_frequency_cm-1": null, "zero_point_energy_meV_per_atom": null, "vibrational_entropy_J_per_K_mol_atoms": null, "isochoric_heat_capacity_J_per_K_mol_atoms": null}, "ground_state": {"method": "r²SCAN", "program": "our DFT code", "energy_above_hull_meV_per_atom": 16, "magnetic_order": "none"}, "notes_on_the_results": {"notes": ["There are imaginary modes at 5 of the 6 wavevectors that were calculated. The lowest calculated mode is 31i cm⁻¹ at X. It has 100% of its kinetic energy on Ga. Ga moves furthest. So the crystal, as calculated, would distort at 0 K, unless zero-point motion prevents it. Heat can make such a structure stable, which harmonic phonons can't show.", "The sums over the modes don't count as values, since they need every mode to be real. With every imaginary mode, which is 3.9% of all, taken as a real one of the same size, the sums over the zone give a mean frequency of 142 cm⁻¹, a zero-point energy of 26.4 meV per atom, and at 298 K an entropy of 41.4 and a heat capacity of 23.7 J/(K·mol of atoms). The lowest gap in the spectrum runs from 217 to 227 cm⁻¹.", "The remaining notes are on the crystal's structure and ground state.", "Another structure of this formula, in space group Cmcm, lies 16 meV per atom below the crystal."]}, "run_times": {"this_property": ["Our DFT code, r²SCAN single point (16 atoms, 384 k-points): 34 s on 4 vCPUs (AMD EPYC).", "Our DFT code, r²SCAN single point, 73 runs: from 22 s (16 atoms, 864 k-points) to 7.0 min (32 atoms, 432 k-points) on 16 vCPUs (AMD EPYC), summing to 3.0 h.", "phonopy, phonon spectrum and thermal properties from given force constants (16 atoms): 2 s on 4 vCPUs (AMD EPYC).", "phonopy, phonon density of states from given force constants (16 atoms): 2 s on 4 vCPUs (AMD EPYC).", "phonopy, phonon dispersion from given force constants (16 atoms): 2 s on 4 vCPUs (AMD EPYC).", "Together these used 48 vCPU-hours."]}}